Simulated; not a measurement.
{"formula": "GeTe", "space_group": "Fm-3m", "property": "the electronic and static permittivities, Born charges and optical vibrations at Γ", "method": {"name": "the dielectric response, starting from the crystal as relaxed in RPBE", "program": "our DFT code", "run_in": "RPBE", "as_run": ["Our DFT code calculated the response to a field and the vibrations at Γ by perturbation theory in RPBE, for the relaxed crystal."], "by_quantity": ["birefringence: RPBE, of the electrons alone, at long wavelengths; in size", "refractive index: RPBE, of the electrons alone, at long wavelengths"], "in_general": "Perturbation theory gives the electronic permittivity and, except in most magnets, the Born charges. Where it can't take the ground state's functional, another stands in. Harmonic vibrations give the ions' part. Against measurements, r²SCAN's electronic permittivity was typically 5% off (HSE06's 2%), at worst 31% high or 66% low, and the top frequency 3%. Across 120 crystals, r²SCAN's static permittivity was typically 4% off below 20, and 21% above. Our DFT code gives the electrons' response and force constants. A repeat uses VASP. Our own scripts take slopes where runs give only forces or Berry phases, impose symmetry and sum rules, find the modes, and apply Gonze and Lee's formulas.", "caveats": ["In our tests r²SCAN's ε∞ was 7% above measurement in GaAs, but 29% in Cu₂O, whose band edge has d states.", "At room temperature the crystal is rhombohedral, so a measurement may be of that form and not of this one."]}, "notes": ["Our DFT code calculated the response to a field and the vibrations at Γ by perturbation theory in RPBE, for the relaxed crystal."], "caution": "Some of these results are doubtful; see the notes after them.", "values": {"electronic_permittivity": 69.11, "static_permittivity": null, "refractive_index": 8.313, "birefringence": 0, "lowest_optical_vibration_at_Γ_in_cm⁻¹": -105, "highest_vibration_at_Γ_without_the_longitudinal_shift_in_cm⁻¹": -105, "highest_vibration_at_Γ_with_the_longitudinal_shift_in_cm⁻¹": 111}, "structure": {"cell": {"a": 6.073}, "sites": [["Ge", "4a", 0, 0, 0], ["Te", "4b", 0.5, 0.5, 0.5]], "relaxed_in": "RPBE", "starting_structure": "a calculated one from the Materials Project"}, "notes_on_the_results": {"notes": ["Electronic permittivity ε∞, with the ions held: 69.11. Well below the gap and above the vibrations, the mean gives a refractive index of 8.313. In RPBE, whose gaps are usually too narrow, the least direct gap is only 0.45 eV, so the index and the figures that follow from it may be too large. In our tests r²SCAN's ε∞ was 7% above measurement in GaAs, but 29% in Cu₂O, whose band edge has d states.", "Born charges in e, as means over directions: Ge +9.22, Te −9.22.", "The static permittivity is too unsure to count as a result. A vibration at Γ is imaginary, at 105i cm⁻¹, so in RPBE the crystal would distort, unless zero-point motion or heat holds it. The ions' response holds only at a minimum. Moving the atoms along the vibration at 105i cm⁻¹ would lower the space group to I4mm, R3m or Imm2, or further, depending on how its components are combined. From the electrons and the real vibrations alone, the static permittivity would be 69.1.", "Optical vibrations at Γ, without the longitudinal shift, in cm⁻¹: 105i* (×3). Those marked * are infrared-active. With the field that a long polar wave brings, the highest frequency in any direction is 111 cm⁻¹."], "on_the_method": {"caveats": ["In RPBE, whose gaps are usually too narrow, the least direct gap is only 0.45 eV, so the index and the figures that follow from it may be too large.", "The static permittivity is too unsure to count as a result. A vibration at Γ is imaginary, at 105i cm⁻¹, so in RPBE the crystal would distort, unless zero-point motion or heat holds it."]}}, "run_times": {"this_calculation": ["Our DFT code, RPBE DFPT Γ-point phonons, permittivity and Born charges with their ground state (2 atoms, 9×9×9 k-mesh, 16×16×16 non-uniform k-mesh for the field's response in a reduced basis): 77 s on 4 vCPUs (Intel Xeon)."]}}